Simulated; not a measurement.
{"series": "Responses to fields and strains: ZrO2 with 4 Gd on cation sites, 2 X on cation sites and 2 anion vacancies, in a cell of 32 formula units, stress-free", "what_changes": "the element X", "about": "These values are gathered from the members' own records, and the series may have further members that aren't given here. A pair of members is compared in the methods that have both. The methods disagree on it if two put it in opposite orders, each by more than any stated margin, and it's otherwise too close to tell if one is within that margin. Signs are counted likewise. A percentage is null where the mean size is within the margin. Agreement between methods doesn't show that they're right.", "quantities": [{"quantity": "the polar phase's mean static permittivity", "methods_and_checks": ["DFT, for one domain at 0 K, from structures that the learned potential PET-MAD proposed. Each functional has its own relaxations. Against measurements, the static permittivity of stress-free cells in r²SCAN+rVV10 had errors of −31 to +145% (8 values) in HfO2 and its alloys and −11 to +27% (6 values) in ZrO2 and its alloys."], "members": [{"member": "Si", "note": "In every method the polar cell lies 25 to 30% of the way from the pure phase to the tetragonal phase, so its piezoelectric constants can be far from an undistorted one's.", "r²SCAN+rVV10": 34.0, "r²SCAN": 30.8, "PBEsol": 35.9, "LDA": 29.4, "HSE06": 30.7}, {"member": "Ge", "note": "In every method the polar cell lies 28 to 31% of the way from the pure phase to the tetragonal phase, so its piezoelectric constants can be far from an undistorted one's.", "r²SCAN+rVV10": 31.5, "r²SCAN": 33.1, "PBEsol": 34.2, "LDA": 29.6, "HSE06": 31.1}, {"member": "Ce", "note": "No value in r²SCAN+rVV10. It distorted past our own limits for counting it as that phase, or changed its variant."}, {"member": "Ti", "note": "In every method the polar cell lies 26 to 27% of the way from the pure phase to the antipolar phase, so its piezoelectric constants can be far from an undistorted one's.", "r²SCAN+rVV10": 27.0, "r²SCAN": 27.8, "PBEsol": 28.5, "LDA": 27.4, "HSE06": 26.8}], "agreement": {"margin": 0.3, "all methods": {"on_each_member's_sign": {"agree": 3, "disagree": 0}, "on_each_pair's_order": {"agree": 2, "disagree": 1}}, "r²SCAN against r²SCAN+rVV10": {"on_each_member's_sign": {"agree": 3, "disagree": 0}, "on_each_pair's_order": {"agree": 2, "disagree": 1}, "mean_difference": -0.267, "mean_absolute_difference_as_percent_of_the_mean_size": 6.1, "mean_absolute_difference_in_changes_between_members_as_percent_of_their_mean_size": 68.6}, "PBEsol against r²SCAN+rVV10": {"on_each_member's_sign": {"agree": 3, "disagree": 0}, "on_each_pair's_order": {"agree": 3, "disagree": 0}, "mean_difference": 2.03, "mean_absolute_difference_as_percent_of_the_mean_size": 6.6, "mean_absolute_difference_in_changes_between_members_as_percent_of_their_mean_size": 17.1}, "LDA against r²SCAN+rVV10": {"on_each_member's_sign": {"agree": 3, "disagree": 0}, "on_each_pair's_order": {"agree": 2, "disagree": 0, "too_close_to_tell": 1}, "mean_difference": -2.03, "mean_absolute_difference_as_percent_of_the_mean_size": 7.5, "mean_absolute_difference_in_changes_between_members_as_percent_of_their_mean_size": 71.4}, "HSE06 against r²SCAN+rVV10": {"on_each_member's_sign": {"agree": 3, "disagree": 0}, "on_each_pair's_order": {"agree": 2, "disagree": 1}, "mean_difference": -1.3, "mean_absolute_difference_as_percent_of_the_mean_size": 4.2, "mean_absolute_difference_in_changes_between_members_as_percent_of_their_mean_size": 44.3}}}, {"quantity": "the polar phase's e33, in C/m²", "methods_and_checks": ["DFT, for one domain at 0 K, from structures that the learned potential PET-MAD proposed. Each functional has its own relaxations. Signs are for an axis along the polarisation, as counted from the fluorite structure. This quantity wasn't checked against measurements in HfO2 or ZrO2."], "members": [{"member": "Si", "note": "In every method the polar cell lies 25 to 30% of the way from the pure phase to the tetragonal phase, so its piezoelectric constants can be far from an undistorted one's.", "r²SCAN": -0.84, "LDA": -0.68, "HSE06": -1.2}, {"member": "Ge", "note": "In every method the polar cell lies 28 to 31% of the way from the pure phase to the tetragonal phase, so its piezoelectric constants can be far from an undistorted one's.", "PBEsol": -0.74, "LDA": -1.11, "HSE06": -0.57}, {"member": "Ce", "note": "No value in r²SCAN+rVV10. It distorted past our own limits for counting it as that phase, or changed its variant."}, {"member": "Ti", "note": "In every method the polar cell lies 26 to 27% of the way from the pure phase to the antipolar phase, so its piezoelectric constants can be far from an undistorted one's.", "r²SCAN": -0.57, "PBEsol": -0.61, "HSE06": -0.54}]}, {"quantity": "the polar phase's d33 with its plane clamped, in pm/V", "methods_and_checks": ["DFT, for one domain at 0 K, from structures that the learned potential PET-MAD proposed. Each functional has its own relaxations. Signs are for an axis along the polarisation, as counted from the fluorite structure. This quantity wasn't checked against measurements in HfO2 or ZrO2."], "members": [{"member": "Si", "note": "In every method the polar cell lies 25 to 30% of the way from the pure phase to the tetragonal phase, so its piezoelectric constants can be far from an undistorted one's.", "r²SCAN": -2.67, "PBEsol": -1.75, "LDA": -1.67, "HSE06": -3.85}, {"member": "Ge", "note": "In every method the polar cell lies 28 to 31% of the way from the pure phase to the tetragonal phase, so its piezoelectric constants can be far from an undistorted one's.", "r²SCAN": -1.56, "PBEsol": -2.53, "LDA": -3.24, "HSE06": -1.78}, {"member": "Ce", "note": "No value in r²SCAN+rVV10. It distorted past our own limits for counting it as that phase, or changed its variant."}, {"member": "Ti", "note": "In every method the polar cell lies 26 to 27% of the way from the pure phase to the antipolar phase, so its piezoelectric constants can be far from an undistorted one's.", "r²SCAN": -1.54, "PBEsol": -1.7, "LDA": -1.74, "HSE06": -1.41}]}, {"quantity": "the tetragonal phase's mean static permittivity", "methods_and_checks": ["DFT, for one domain at 0 K, from structures that the learned potential PET-MAD proposed. Each functional has its own relaxations. Against measurements, the static permittivity of stress-free cells in r²SCAN+rVV10 had errors of −31 to +145% (8 values) in HfO2 and its alloys and −11 to +27% (6 values) in ZrO2 and its alloys."], "members": [{"member": "Si", "note": "In every method the tetragonal cell has distorted with the cell's own period, and only 56 to 77% of the Hf and Zr that could have eight bonds keep them. That can halve its permittivity.", "r²SCAN+rVV10": 30.6, "r²SCAN": 32.9, "PBEsol": 33.2, "LDA": 30.6, "HSE06": 32.4}, {"member": "Ge", "note": "In r²SCAN+rVV10, r²SCAN, PBEsol and HSE06 the tetragonal cell has distorted with the cell's own period, and only 72 to 77% of the Hf and Zr that could have eight bonds keep them. That can halve its permittivity.", "r²SCAN+rVV10": 30.9, "r²SCAN": 32.7, "PBEsol": 33.0, "LDA": 30.2, "HSE06": 32.2}, {"member": "Ce", "note": "In r²SCAN+rVV10, r²SCAN, PBEsol and HSE06 the tetragonal cell has distorted with the cell's own period, and only 36 to 77% of the Hf and Zr that could have eight bonds keep them. That can halve its permittivity.", "r²SCAN+rVV10": 34.2, "r²SCAN": 31.3, "PBEsol": 35.9, "LDA": 32.1, "HSE06": 29.2}, {"member": "Ti", "note": "In r²SCAN+rVV10, r²SCAN, PBEsol and HSE06 the tetragonal cell has distorted with the cell's own period, and only 36 to 72% of the Hf and Zr that could have eight bonds keep them. That can halve its permittivity. In r²SCAN+rVV10 the tetragonal cell would deform if it were wholly free, so its permittivity is only that of a held cell. The other methods weren't tested for that.", "PBEsol": 35.8, "LDA": 32.4, "HSE06": 32.0}]}, {"quantity": "the monoclinic phase's mean static permittivity", "methods_and_checks": ["DFT, for one domain at 0 K, from structures that the learned potential PET-MAD proposed. Each functional has its own relaxations. Against measurements, the static permittivity of stress-free cells in r²SCAN+rVV10 had errors of −31 to +145% (8 values) in HfO2 and its alloys and −11 to +27% (6 values) in ZrO2 and its alloys."], "members": [{"member": "Si", "r²SCAN+rVV10": 19.5, "r²SCAN": 19.9, "PBEsol": 20.4, "LDA": 20.4, "HSE06": 19.3}, {"member": "Ge", "r²SCAN+rVV10": 19.3, "r²SCAN": 19.6, "PBEsol": 19.9, "LDA": 18.7, "HSE06": 19.1}, {"member": "Ce", "r²SCAN+rVV10": 20.8, "r²SCAN": 21.1, "PBEsol": 21.3, "LDA": 20.3, "HSE06": 20.2}, {"member": "Ti", "r²SCAN+rVV10": 21.3, "r²SCAN": 22.8, "PBEsol": 21.9, "LDA": 20.2, "HSE06": 20.4}], "agreement": {"margin": 0.2, "all methods": {"on_each_member's_sign": {"agree": 4, "disagree": 0}, "on_each_pair's_order": {"agree": 2, "disagree": 0, "too_close_to_tell": 4}}, "r²SCAN against r²SCAN+rVV10": {"on_each_member's_sign": {"agree": 4, "disagree": 0}, "on_each_pair's_order": {"agree": 5, "disagree": 0, "too_close_to_tell": 1}, "mean_difference": 0.625, "mean_absolute_difference_as_percent_of_the_mean_size": 3.1, "mean_absolute_difference_in_changes_between_members_as_percent_of_their_mean_size": 50.7}, "PBEsol against r²SCAN+rVV10": {"on_each_member's_sign": {"agree": 4, "disagree": 0}, "on_each_pair's_order": {"agree": 5, "disagree": 0, "too_close_to_tell": 1}, "mean_absolute_difference_as_percent_of_the_mean_size": 3.2, "mean_absolute_difference_in_changes_between_members_as_percent_of_their_mean_size": 16.4}, "LDA against r²SCAN+rVV10": {"on_each_member's_sign": {"agree": 4, "disagree": 0}, "on_each_pair's_order": {"agree": 2, "disagree": 0, "too_close_to_tell": 4}, "mean_difference": -0.325, "mean_absolute_difference_as_percent_of_the_mean_size": 3.8, "mean_absolute_difference_in_changes_between_members_as_percent_of_their_mean_size": 83.6}, "HSE06 against r²SCAN+rVV10": {"on_each_member's_sign": {"agree": 4, "disagree": 0}, "on_each_pair's_order": {"agree": 4, "disagree": 0, "too_close_to_tell": 2}, "mean_difference": -0.475, "mean_absolute_difference_as_percent_of_the_mean_size": 2.3, "mean_absolute_difference_in_changes_between_members_as_percent_of_their_mean_size": 34.2}}}]}